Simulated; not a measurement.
{"formula": "BaYPd2Ga2", "space_group": "P-3m1", "property": "relaxed structure and formation energy", "method": {"name": "r²SCAN", "program": "dft", "known_error": "On alloys and other crystals with few anions or none in our tests, it missed measured formation enthalpies by 0.05 eV per atom and volumes by 1.5% on average. Its competing phases and elements may have used any of our builds. Put on one zero, their energies agreed within 0.13 meV per atom in nine of ten, but about one magnetic run in fifty ended in another state."}, "notes": ["A learned potential took the relaxation's first steps, and DFT finished it. No distortion of lower symmetry was looked for, except any that an order of spins or orbitals brings, so the crystal may be unstable against one.", "The hull is built from a list of measured and predicted phases of these elements, in the same method. Most of those were relaxed by a learned potential and then loosely by DFT, which in a few left the potential's cell as it was.", "In our tests the cohesive energies of 22 transition metals missed by 0.4 eV per atom on average, and a compound carries its elements' errors in proportion.", "The states at the Fermi level are averaged over about 0.1 eV.", "Our list of phases has no other structure of this formula, so none was compared."], "values": {"formation_energy_eV_per_atom": -0.79, "energy_above_hull_meV_per_atom": 35, "cohesive_energy_eV_per_atom": 4.13, "band_gap_eV": 0.0, "states_at_fermi_level_per_eV_per_atom": 0.71, "unenhanced_sommerfeld_coefficient_mJ_per_K2_per_mol_of_atoms": 1.67, "density_g_per_cm3": 6.81, "volume_Å3_per_atom": 23.52, "magnetic_order": "none", "dimensions_of_bonding": 3, "is_polar": false, "nearest_neighbours_Å": {"Pd–Ga": 2.6, "Y–Pd": 3.02, "Ba–Ga": 3.56}, "neighbours": {"Ba": "6 Ga at 3.56 Å and 6 Pd at 3.60 Å", "Y": "6 Pd at 3.02 Å and 6 Ga at 3.05 Å", "Pd": "4 Ga (3 at 2.60 and 1 at 3.10 Å), 3 Y at 3.02 Å and 3 Ba at 3.60 Å", "Ga": "4 Pd (3 at 2.60 and 1 at 3.10 Å), 3 Y at 3.05 Å and 3 Ba at 3.56 Å"}, "lowest_mixture_of_other_formulas": [{"formula": "BaPdGa", "space_group": "P2_13", "share_of_atoms": 0.5, "formation_energy_eV_per_atom": -0.705, "structure_is_from": "Alexandria"}, {"formula": "YPdGa", "space_group": "Pnma", "share_of_atoms": 0.5, "formation_energy_eV_per_atom": -0.944, "structure_is_from": "the Materials Project"}], "energy_above_that_mixture_meV_per_atom": 35}, "structure": {"cell": {"a": 4.51, "c": 8.012}, "sites": [["Ba", "1a", 0, 0, 0], ["Y", "1b", 0, 0, 0.5], ["Pd", "2d", "1/3", "2/3", 0.3098], ["Ga", "2d", "1/3", "2/3", 0.6971]], "relaxed_in": "r²SCAN", "before_relaxation": {"source": "a calculated one from the Alexandria database", "space_group": "P-3m1", "cell": {"a": 4.554, "c": 7.99}, "sites": [["Ba", "1a", 0, 0, 0], ["Y", "1b", 0, 0, 0.5], ["Pd", "2d", "1/3", "2/3", 0.3089], ["Ga", "2d", "1/3", "2/3", 0.6968]]}}, "notes_on_the_results": {"notes": ["The formation energy is relative to bcc Ba, hcp Y (ferromagnetic in r²SCAN, unlike the real metal; the moments lower that metal by about 40 meV per Y atom), fcc Pd (ferromagnetic in r²SCAN, unlike the real metal; the moments lower that metal by about 10 meV per Pd atom) and α-Ga.", "No lower state came from starting with parallel spins."]}, "run_times": {"relaxation_and_ground_state": ["The learned potential PET-MAD, first guess at the structure, which DFT may not use (6 atoms): 15 s on 4 vCPUs (AMD EPYC).", "r²SCAN single point, 5 runs (6 atoms): from 7 s (75 k-points, spin-polarised) to 13 s (847 k-points) on 4 vCPUs (AMD EPYC), summing to 48 s.", "r²SCAN relaxation (6 atoms, 320 k-points, 4 steps): 12 s on 4 vCPUs (AMD EPYC).", "r²SCAN relaxation (6 atoms, 847 k-points, 5 steps): 12 s on 16 vCPUs (AMD EPYC).", "r²SCAN single point with band energies (6 atoms, 375 k-points, bands at 208 k-points): 25 s on 4 vCPUs (AMD EPYC).", "Together these used 9.9 vCPU-minutes."]}}